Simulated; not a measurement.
{"formula": "Ba2In2O5", "space_group": "Pmm2", "property": "band gap", "method": {"name": "HSE06, without phonons or spin–orbit coupling, but for the values that name the coupling", "program": "dft", "known_error": "In our tests on 31 oxides and halides of Zn, Cd, Ga, In, Ge, Sn or Sb, HSE06's gap was nearly always narrower than the measured one, by 0.55 eV on average."}, "notes": ["Coordinates of k are in the reciprocal axes of the conventional cell."], "caution": "The crystal's structure or ground state is in some doubt; see the notes after the results.", "structure": {"cell": {"a": 4.12, "b": 8.627, "c": 4.253}, "sites": [["Ba", "2g", 0, 0.2176, 0], ["In", "1c", 0.5, 0, 0.4905], ["In", "1d", 0.5, 0.5, 0.5727], ["O", "1a", 0, 0, 0.5058], ["O", "1b", 0, 0.5, 0.7631], ["O", "1c", 0.5, 0, 0.9905], ["O", "2h", 0.5, 0.2723, 0.4477]], "relaxed_in": "r²SCAN", "starting_structure": "a calculated one from the Alexandria database"}, "values": {"band_gap_eV": 1.66, "gap_type": "indirect", "valence_top_at": "zone-boundary point k = (0.5, 0.5, 0.5)", "conduction_bottom_at": "Γ", "least_direct_gap_eV": 2.86, "least_direct_gap_at": "Γ", "band_gap_with_spin_orbit_eV": 1.66}, "measured": ["Measured on Ba2In2O5 (Ima2): optical gap 2.94 eV (at an unstated temperature, by diffuse reflectance spectroscopy, on a polycrystal)."], "ground_state": {"method": "r²SCAN", "program": "dft", "energy_above_hull_meV_per_atom": 60, "band_gap_eV": 0.91, "magnetic_order": "none"}, "notes_on_the_results": {"notes": ["Spin–orbit coupling doesn't change the gap in r²SCAN on this structure, and so is taken not to change HSE06's.", "The remaining notes are on the crystal's structure and ground state.", "Another structure of this formula, one from the Materials Project in space group Ima2, lies 59 meV per atom below the crystal."]}, "run_times": {"this_property": ["HSE06 single point with band energies (9 atoms, 120 k-points, bands at 2 k-points): 21 s on 16 vCPUs (AMD EPYC).", "r²SCAN+SOC single point with band energies (9 atoms, 64 k-points, with a search for the band edges over many further k-points): 25 s on 16 vCPUs (AMD EPYC).", "Together these used 12 vCPU-minutes.", "Of these, the runs added for a study of the band edges with spin–orbit coupling (methods run: r²SCAN+SOC) used 6.7 vCPU-minutes.", "A calculation may also rest on runs that weren't added for it."]}}